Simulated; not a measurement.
{"formula": "Ba2ThRuO6", "space_group": "C2/m", "property": "band gap", "method": {"name": "HSE06, without phonons or spin–orbit coupling", "program": "dft", "known_error": "In our one test on a magnet of a 4d or 5d metal HSE06's gap was about 2 eV wider than the measured one, and in 44 magnetic insulators of 3d metals it missed by 0.7 eV on average."}, "notes": ["Whether the gap is direct is judged in the zone of the magnetic cell, which is twice as large as the crystal's primitive cell and folds its bands.", "Spin–orbit coupling, which is left out, may change this gap.", "The remaining notes are on the crystal's structure and ground state.", "The magnetic orders were compared without spin–orbit coupling, which is strong on Ru, and can change which is lowest.", "r²SCAN can choose the wrong magnetic order, or give one to a crystal that really has none."], "caution": "Some of these results are doubtful; see the notes after them.", "values": {"band_gap_eV": 1.83, "gap_type": "direct", "least_direct_gap_eV": 1.83, "band_gap_with_spin_orbit_eV": null}, "structure": {"cell": {"a": 10.369, "b": 6.053, "c": 6.078, "beta": 125.44}, "sites": [["Ba", "4i", 0.2486, 0, 0.745], ["Th", "2a", 0, 0, 0], ["Ru", "2d", 0, 0.5, 0.5], ["O", "4i", 0.2706, 0, 0.2312], ["O", "8j", 0.0201, 0.2625, 0.2843]], "relaxed_in": "r²SCAN", "starting_structure": "a calculated one from the Alexandria database"}, "ground_state": {"method": "r²SCAN", "program": "dft", "energy_above_hull_meV_per_atom": 46, "band_gap_eV": 0.32, "band_gap_with_spin_orbit_eV": 0.32, "magnetic_order": "antiferromagnetic"}, "notes_on_the_results": {"notes": ["HSE06 can hold up moments and open a false gap in a compound of a 4d or 5d metal that is really a metal, as many ruthenates and molybdates are.", "HSE06 with spin–orbit coupling isn't set up here for magnets. The change that the coupling makes in r²SCAN would leave a gap of 1.83 eV, but what it does to this partly filled shell there needn't hold in HSE06.", "The remaining notes are on the crystal's structure and ground state.", "The crystal's relaxation began in space group Fm-3m with 10 atoms in the primitive cell, and didn't keep that symmetry.", "Against the structure on which the magnetic orders were first compared, the lowest one's relaxation strains the crystal by up to 1.3% and shifts atoms by up to 0.23 Å."]}, "run_times": {"this_property": ["HSE06 single point with band energies (20 atoms, 24 k-points, bands at 5 k-points, spin-polarised): 51 s on 16 vCPUs (Intel Xeon)."]}}